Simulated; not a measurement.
{"series": "CH3OH* + I* → CH3O* + HI*, on the clean faces of conductors", "what_changes": "the face", "about": "These values are gathered from the members' own records, and the series may have further members that aren't given here. A pair of members is compared in the methods that have both. The methods disagree on it if two put it in opposite orders, each by more than any stated margin, and it's otherwise too close to tell if one is within that margin. Signs are counted likewise. A percentage is null where the mean size is within the margin. Agreement between methods doesn't show that they're right.", "quantities": [{"quantity": "the reaction's energy, in eV", "methods_and_checks": ["Plane-wave PAW DFT. rev-vdW-DF2 made the structures and vibrations, from starts that learned potentials proposed, and r²SCAN+rVV10, optB88-vdW and RPBE are single points on those structures. optB88-vdW is close kin to rev-vdW-DF2, so their agreement shows little, and RPBE has no dispersion, so it binds large fragments too weakly. A star marks what is adsorbed. Each fragment is alone in its cell on a clean face, where a film that grows is crowded and rough. Energies are electronic, with no zero-point energy unless they say so. Against 9 binding energies of H, O and small molecules on Ru, Rh and Ir, derived from measurements, the mean absolute error was 0.33 eV (29% of the mean size) in rev-vdW-DF2, 0.49 (43%) in r²SCAN+rVV10, 0.33 (29%) in optB88-vdW and 0.29 (25%) in RPBE. In rev-vdW-DF2, all of them were too strong. RPBE's error is mostly that of NH₃ and two alkanes, which it binds too weakly or not at all. In rev-vdW-DF2, 7 differences between them of over 0.2 eV (0.61 on average) were 25% off, and 100% had the right sign. So rev-vdW-DF2 missed our pass mark (0.2 eV and 25%, with differences under 50% off and 85% right in sign). Trends between faces are barely tested. No measured case had a halogen, a precursor or a large ligand, or was on Mo or a compound."], "members": [{"member": "Mo(110)", "rev-vdW-DF2": 0.87, "r²SCAN+rVV10": 0.97, "optB88-vdW": 0.85, "RPBE": 1.08}, {"member": "Mo(111)", "rev-vdW-DF2": 1.31, "r²SCAN+rVV10": 1.42, "optB88-vdW": 1.32, "RPBE": 1.53}, {"member": "Mo(321)", "rev-vdW-DF2": 0.74, "r²SCAN+rVV10": 0.88, "optB88-vdW": 0.7, "RPBE": 0.76}], "agreement": {"margin": 0.05, "all methods but RPBE": {"on_each_member's_sign": {"agree": 3, "disagree": 0}, "on_each_pair's_order": {"agree": 3, "disagree": 0}}, "all methods": {"on_each_member's_sign": {"agree": 3, "disagree": 0}, "on_each_pair's_order": {"agree": 3, "disagree": 0}}, "r²SCAN+rVV10 against rev-vdW-DF2": {"on_each_member's_sign": {"agree": 3, "disagree": 0}, "on_each_pair's_order": {"agree": 3, "disagree": 0}, "mean_difference": 0.117, "mean_absolute_difference_as_percent_of_the_mean_size": 12.0, "mean_absolute_difference_in_changes_between_members_as_percent_of_their_mean_size": 7.0}, "optB88-vdW against rev-vdW-DF2": {"on_each_member's_sign": {"agree": 3, "disagree": 0}, "on_each_pair's_order": {"agree": 3, "disagree": 0}, "mean_difference": -0.0167, "mean_absolute_difference_as_percent_of_the_mean_size": 2.4, "mean_absolute_difference_in_changes_between_members_as_percent_of_their_mean_size": 8.8}, "RPBE against rev-vdW-DF2": {"on_each_member's_sign": {"agree": 3, "disagree": 0}, "on_each_pair's_order": {"agree": 3, "disagree": 0}, "mean_difference": 0.15, "mean_absolute_difference_as_percent_of_the_mean_size": 15.4, "mean_absolute_difference_in_changes_between_members_as_percent_of_their_mean_size": 35.1}}}, {"quantity": "the barrier, as the rise from the reactants to the highest of them, the top and the products, in eV", "methods_and_checks": ["Plane-wave PAW DFT. rev-vdW-DF2 made the structures and vibrations, from starts that learned potentials proposed, and r²SCAN+rVV10, optB88-vdW and RPBE are single points on those structures. optB88-vdW is close kin to rev-vdW-DF2, so their agreement shows little, and RPBE has no dispersion, so it binds large fragments too weakly. A star marks what is adsorbed. Each fragment is alone in its cell on a clean face, where a film that grows is crowded and rough. Energies are electronic, with no zero-point energy unless they say so. Against 15 barriers of small molecules on Ru, Rh, Ir and NiAl, derived from measurements (three are those of functionals that match molecular beams, one of them RPBE), the mean absolute error was 0.41 eV (46% of the mean size) in rev-vdW-DF2, 0.50 (55%) in r²SCAN+rVV10, 0.35 (39%) in optB88-vdW and 0.16 (18%) in RPBE. On average rev-vdW-DF2 put the 7 from the gas 0.56 eV (77%) too low, the 5 splittings on the surface 0.29 eV (31%) too low and the 3 recombinations 0.28 eV (22%) too high. In rev-vdW-DF2, 29 differences between them of over 0.2 eV (0.87 on average) were 58% off, and 86% had the right sign. So rev-vdW-DF2 missed our pass mark (0.2 eV and 25%, with differences under 50% off and 85% right in sign). RPBE met it. Trends between faces are barely tested. No measured case had a halogen, a precursor or a large ligand, or was on Mo or a silicide."], "members": [{"member": "Mo(110)", "rev-vdW-DF2": 1.26, "r²SCAN+rVV10": 1.37, "optB88-vdW": 1.24, "RPBE": 1.52}, {"member": "Mo(111)", "rev-vdW-DF2": 1.31, "r²SCAN+rVV10": 1.48, "optB88-vdW": 1.32, "RPBE": 1.53}, {"member": "Mo(321)", "rev-vdW-DF2": 0.88, "r²SCAN+rVV10": 1.04, "optB88-vdW": 0.86, "RPBE": 1.08}], "agreement": {"margin": 0.05, "all methods but RPBE": {"on_each_member's_sign": {"agree": 3, "disagree": 0}, "on_each_pair's_order": {"agree": 2, "disagree": 0, "too_close_to_tell": 1}}, "all methods": {"on_each_member's_sign": {"agree": 3, "disagree": 0}, "on_each_pair's_order": {"agree": 2, "disagree": 0, "too_close_to_tell": 1}}, "r²SCAN+rVV10 against rev-vdW-DF2": {"on_each_member's_sign": {"agree": 3, "disagree": 0}, "on_each_pair's_order": {"agree": 2, "disagree": 0, "too_close_to_tell": 1}, "mean_difference": 0.147, "mean_absolute_difference_as_percent_of_the_mean_size": 12.8, "mean_absolute_difference_in_changes_between_members_as_percent_of_their_mean_size": 14.0}, "optB88-vdW against rev-vdW-DF2": {"on_each_member's_sign": {"agree": 3, "disagree": 0}, "on_each_pair's_order": {"agree": 2, "disagree": 0, "too_close_to_tell": 1}, "mean_difference": -0.01, "mean_absolute_difference_as_percent_of_the_mean_size": 1.4, "mean_absolute_difference_in_changes_between_members_as_percent_of_their_mean_size": 7.0}, "RPBE against rev-vdW-DF2": {"on_each_member's_sign": {"agree": 3, "disagree": 0}, "on_each_pair's_order": {"agree": 2, "disagree": 0, "too_close_to_tell": 1}, "mean_difference": 0.227, "mean_absolute_difference_as_percent_of_the_mean_size": 19.7, "mean_absolute_difference_in_changes_between_members_as_percent_of_their_mean_size": 14.0}}}]}